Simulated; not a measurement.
{"formula": "Ni6AlB3", "space_group": "Cmc2_1", "property": "orbital make-up of the electronic states", "method": {"name": "r²SCAN, with Löwdin's projections of the states", "program": "our DFT code", "known_error": "In our tests on 61 crystals, our DFT code and VASP agreed within 0.05 eV on a centre and 1 point on a share nine times in ten, but another choice of orbitals often changes a share by 10 to 60% of itself, and typically moves a centre by 0.1 eV, or by 0.3 for an early metal's d and 0.7 for a metal's p."}, "notes": ["Our DFT code projects the states on free atoms' orbitals, made orthogonal by Löwdin's method, and our own script averages over energy, so counts and shares are approximate.", "A shell's centre is the mean energy of the middle 80% of its filled states, over all its element's atoms, and its marks are the means around their 10% and 90% points. Its count includes its share of the bonds, so a formally empty shell has one too.", "Energies are from the Fermi level, and states are counted down to −12 eV, or −17 for Al 3p and B 2p. A shell may have gaps between its marks, so its centre is a mean and needn't be a level. Weight in a distant band can pull a mark far out, and the centre too.", "Densities of states are of both spins, and are converged to about 5%, except beside narrow peaks and in dips. Those at the Fermi level are averaged over about 0.1 eV, so beside a steep edge they take in its tail.", "The rest of the states lies in shells that aren't named, such as most elements' outer s, or in no orbital, as between the atoms. Most metals' empty p shells aren't projected on, so their neighbours' counts and shares take in part of that weight."], "structure": {"cell": {"a": 7.816, "b": 9.356, "c": 5.213}, "sites": [["Ni", "4a", 0, 0.0182, 0], ["Ni", "4a", 0, 0.2293, 0.3151], ["Ni", "8b", 0.1671, 0.4602, 0.425], ["Ni", "8b", 0.2371, 0.2959, 0.058], ["Al", "4a", 0, 0.3047, 0.7505], ["B", "4a", 0, 0.4125, 0.1318], ["B", "8b", 0.1894, 0.1023, 0.233]], "relaxed_in": "r²SCAN", "starting_structure": "a calculated one from the Alexandria database"}, "values": {"filled_shells": {"Ni 3d": {"electrons_per_atom": 8.8, "centre_eV": -2.49, "lower_mark_eV": -4.8, "upper_mark_eV": -0.9}, "Al 3p": {"electrons_per_atom": 2.2, "centre_eV": -5.09, "lower_mark_eV": -10.2, "upper_mark_eV": -1.4}, "B 2p": {"electrons_per_atom": 2.8, "centre_eV": -4.79, "lower_mark_eV": -7.6, "upper_mark_eV": -1.8}}, "states_at_the_fermi_level_per_eV_per_atom": 0.41, "mean_states_per_eV_per_atom_in_ranges_from_the_fermi_level": {"−1.5 to 0 eV": 1.05, "−0.3 to 0 eV": 0.39, "0 to 0.3 eV": 0.4, "0 to 1.5 eV": 0.32}, "shares_at_the_fermi_level_percent": {"Ni 3d": 69, "B 2p": 17, "Al 3p": 6, "the rest": 8}, "states_at_the_fermi_level_per_eV_per_atom_of_its_element": {"Ni 3d": 0.47, "Al 3p": 0.24, "B 2p": 0.23}}, "ground_state": {"method": "r²SCAN", "program": "our DFT code", "energy_above_hull_meV_per_atom": 81, "magnetic_order": "none"}, "notes_on_the_results": {"notes": ["Within 1.5 eV of the Fermi level the density of states, per eV and atom and averaged over about 0.1 eV, is highest (1.94) at −1.20 eV. Within 1.5 eV of the Fermi level it is lowest (0.20) at +0.70 eV."]}, "run_times": {"this_property": ["Our DFT code, r²SCAN single point with density of states (20 atoms, 252 k-points, 1,573-point k-mesh for the density of states): 3.0 min on 16 vCPUs (Intel Xeon)."]}}